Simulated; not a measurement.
{"formula": "BaTiO3", "space_group": "P4mm", "property": "point defect", "of": {"defect": "La on Ti's site"}, "method": {"name": "r²SCAN supercell at one k-point, searched from several starting structures in PBEsol, corrected for its size, and set against HSE06's band edges, with the energies of the states that are stable or nearly so from a larger supercell of 130 atoms", "program": "VASP 6.6.1, with our DFT code for the band edges and the permittivity, and pydefect 0.10.1 for the correction", "known_error": "Twenty-four acceptors' levels were 0.26 eV from measured ones on average, and mostly too deep, and localised holes were up to 0.8 eV too deep; formation energies were 0.5 eV off for Schottky and Frenkel pairs, nearly all in halides, and a like calculation of neutral oxygen vacancies was 0.8 eV off; those tests had no larger supercell, with which 21 acceptors' error fell from 0.22 to 0.16 eV."}, "notes": ["Charges from +1 to −1 were calculated, in a supercell of 60 atoms whose images lie 9.8 Å apart. There, at one mean-value k-point, away from Γ, VASP relaxed 13 defect structures with PBEsol, and then, with r²SCAN, the best at each charge that the defect held. A relaxation stops, often at its first step in the second functional, once it is predicted to gain under 4 meV more in the first or 8 meV in the second, and that gain is counted. One that runs out of steps may have up to 50 meV left. The size correction (after Kumagai and Oba) uses a static permittivity taken as 21 to over 200 by axis. In our DFT code's perturbation theory with r²SCAN a polar vibration is imaginary, at 129i cm⁻¹, so the crystal has no static permittivity of its own, and that vibration is taken as real and very soft.", "Where La has a partly filled d or f shell, its levels are less sure, since r²SCAN misplaces such a shell.", "Only the nearest neighbours are listed, so longer bonds may be left out. In such a compound of Ti, HSE06's gap may be too wide as well as too narrow, and the levels' depths err with it. The edges' error also passes into the formation energies of charged states, and of those with a shallow or localised carrier.", "The remaining notes are on the crystal's structure and ground state.", "The gap in r²SCAN is typically 20 to 30% too narrow, by our tests."], "caution": "Some of these results are doubtful; see the notes after them.", "structure": {"cell": {"a": 3.972, "c": 4.113}, "sites": [["Ba", "1a", 0, 0, 0], ["Ti", "1b", 0.5, 0.5, 0.4819], ["O", "1b", 0.5, 0.5, 0.0391], ["O", "2c", 0.5, 0, 0.5222]], "relaxed_in": "r²SCAN", "starting_structure": "a measured one from the Crystallography Open Database"}, "values": {"host_band_gap_eV": 3.31, "stable_charges": [0, -1], "further_charges_may_be_stable": true, "transition_levels": [{"charges": "0/-1", "above_valence_band_eV": 0.41, "below_conduction_band_eV": 2.9, "kind": "hole localised at the defect"}], "formation_energy_with_fermi_level_at_valence_band_top_eV": {"0": 2.66, "-1": 3.07}, "formation_energy_with_fermi_level_in_mid_gap_eV": 1.41, "growth_for_these_energies": {"favours_the_defect": "most", "chemical_potentials_from_elements_at_0_K_eV": {"La": -7.56, "Ti": -8.86}, "in_equilibrium_with": ["O₂ gas at 1000 K and 1 bar", "solid La₂O₃ from the Materials Project", "solid Ba₂TiO₄ from the Materials Project"]}, "unpaired_electrons": {"0": 1, "-1": 0}, "capture_of_a_carrier": {"charge_before": 0, "captures": "electron", "zero_phonon_line_eV": 2.9, "relaxation_energy_eV": 1.08, "mean_phonon_energy_meV": 56, "huang_rhys_factor": 19.4, "classical_barrier_to_nonradiative_capture_eV": 0.76, "emission_peak_if_radiative_eV": 1.82, "emission_width_at_300_K_eV": 0.65}}, "ground_state": {"method": "r²SCAN", "program": "our DFT code", "energy_above_hull_meV_per_atom": 0, "magnetic_order": "none"}, "notes_on_the_results": {"notes": ["By its imaginary polar vibration the perfect crystal would distort at 0 K, and these numbers are for the undistorted form.", "Aligned by the mean electrostatic potential, HSE06's valence-band top lies 0.71 eV below r²SCAN's, and its conduction-band bottom 0.42 eV above r²SCAN's, whose gap is 2.18 eV with the supercell's settings. Unless it is said below, a deep level stays put while those edges move, so its depth changes by that edge's shift.", "With r²SCAN, VASP also relaxed the states that are stable or nearly so in a larger supercell, of 130 atoms whose images lie 12.6 Å apart, and corrected them likewise. That changed their energies by −0.15 eV at 0 with the hole trapped and −0.11 eV at −1. The results include those changes, while the structures, the relaxation that follows a capture and any other state's energy are the first cell's. Counting from the valence-band top, the first cell alone gave (0/−1) at 0.37 eV. A still larger cell might move the formation energy by up to as much again, either way.", "At the level (0/−1) the hole is localised on a single O (one with 4 Ba and 2 Ti neighbours). Its energy is taken from the orbital that it empties, in the distorted cell with that orbital filled, since r²SCAN would spread it out, and moves with the valence-band top from r²SCAN to HSE06. It isn't known whether the defect can turn positive, since no starting structure put a second hole into the first one's distortion.", "At a charge of −1, it has 6 O at 2.23 to 2.36 Å, where Ti had 6 O at 1.82 to 2.29 Å. At a charge of 0 the defect has the localised hole. 55% of its orbital is on one O, with 28% in all on two more O nearby. The first O's 2 bonds to Ti, of 1.96 to 2.02 Å, lengthen by between 0.08 and 0.13 Å, and its 4 bonds to Ba, of 2.74 to 2.97 Å, change by between −0.01 and +0.04 Å. Farther out, one O at 2.67 Å moves most, by 0.32 Å inwards.", "At a charge of 0 the defect can capture an electron from the conduction-band bottom, which frees 2.90 eV. The atoms then move, by 2.4 amu^½ Å in mass-weighted distance, and give 1.08 eV to phonons, so the emission peaks at 1.82 eV. Of that relaxation, 0.34 eV is the correction for the cell's size, mostly for the ions' polarisation beyond it. The motion and its forces are only those within the cell. By the forces that set off that motion, the phonons' mean energy is 56 meV, and so the Huang–Rhys factor is 19. That makes the band 0.58 eV wide at half its height in the cold, and 0.65 eV at 300 K. The two states' parabolas cross 0.76 eV up, which is the classical barrier to capture without light. Any error in HSE06's gap passes into these energies. Stiff modes rule the phonons' mean energy, so the Huang–Rhys factor is a lower bound. In our tests in GaN, this method's emission peaks were 0.15 to 0.9 eV too low.", "By this method a hole also traps itself in the perfect crystal, by perhaps 0.20 eV, so no more than the rest of its depth binds it to the defect.", "With the Fermi level at the valence-band top, the formation energy is 3.82 eV at a charge of +1. By these runs that charge is never stable, and in a larger cell the defect may not keep it.", "O₂ is taken as no richer than at 1000 K and 1 bar, and all else is at 0 K. With the Fermi level less than 0.24 eV below the conduction-band bottom its energy is below zero, so it would form until it had pushed the Fermi level back.", "Another form of this crystal is 2 meV per atom lower, so this one may be unstable to a distortion that this supercell can't hold.", "The functionals r²SCAN, HSE06 and DD-RSH-CAM agree that this defect can turn negative (an acceptor level), and that it is stable at a charge of 0 and −1. A level counts here however deep it is, and needn't dope the crystal. Further charges may be stable in each. The one level that can be compared is (0/−1): r²SCAN, HSE06 and DD-RSH-CAM put it 12%, 10% and 24% of the way up their gaps, and differ by 14% of the gap. These results aren't independent: each hybrid starts from r²SCAN's structures and spins and tries no other charge, and r²SCAN takes HSE06's band edges."]}, "run_times": {"this_property": ["Our DFT code, r²SCAN single point (5 atoms, 128 k-points): 5 s on 4 vCPUs (AMD EPYC).", "Our DFT code, HSE06 single point (5 atoms, 128 k-points): 11 s on 16 vCPUs (AMD EPYC).", "Our DFT code, r²SCAN single point with band energies (5 atoms, 250 k-points, bands at 4 k-points): 5 s on 4 vCPUs (AMD EPYC).", "Our DFT code, r²SCAN DFPT Γ-point phonons, permittivity and Born charges with their ground state (5 atoms, 250 k-points, further k-points of its own for the field's response): 31 s on 4 vCPUs (Intel Xeon).", "pydefect, finite-size charge corrections, 21 runs: 2 to 5 s each on 4 vCPUs (AMD EPYC), summing to 56 s.", "Its runs, timed or not, include those on the perfect crystal, and any on an element, but not those behind its hull of competing phases."]}}